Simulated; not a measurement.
{"material": "amorphous Hf₀.₈La₀.₂O₁.₃₈N₀.₃₅ on 4H-SiC", "family": "amorphous insulators on GaN and silicon carbide", "design": {"channel": "4H-SiC", "host": "Hf", "guest": "La", "share": 0.2, "nitrogen": 0.2}, "what": "one periodic stack of amorphous Hf₀.₈La₀.₂O₁.₃₈N₀.₃₅ and 4H-SiC(0001), with two interfaces", "formula": "Hf28La7C120H24N15O56Si120", "method": "Quenched from the melt with the learned potential PET-MAD, and partly relaxed in r²SCAN with the channel's inner planes held. The barriers use this stack's line-up, HSE06 edges for the channel, and dielectric-dependent PBE0 edges for the vibrating glass. The channel is two mirrored halves, whose backs are capped with hydrogen and face each other across a gap.", "check_against_measurements": {"summary": "Barriers for holes were compared with 18 photoemission values from three groups, mostly of simple oxides on GaN. A change of insulator within one group's values was 0.63 eV off, against 1.03 eV for predicting no change, but among the metal oxides alone it was hardly better than predicting no change. Barriers for electrons failed the same check (1.6 eV off, no better than no change), and oxynitrides, the interface's own dipole and the other properties are unchecked.", "properties": {"barrier for holes": {"bar": "missed, with an error in a change of 0.63 eV, where 0.5 was allowed and predicting no change gives 1.03", "least_change_taken_as_resolved": "0.65 eV"}}, "failed": {"barrier for electrons": "an error in a change of 1.63 eV, against a bar of 0.50 and 1.60 for predicting no change"}}, "known_limit": "Against 12 measured cases on GaN and SiC, ten of this method's conduction edges were within about 0.8 eV, as often high as low. MgO's was about 3 eV too low, and that of an oxide of Al and Ti 1.5 eV too high. So a change in the barrier for electrons between insulators was no better than predicting none.", "caveats": ["By our own rule, a cell is partly crystallised if its cations' strongest Bragg peak is over half a perfect crystal's. Glassy ones have 0.15 to 0.4 of it, and some lie between.", "The hybrid's gaps of these glasses can miss those of real films by about 2 eV either way. Silica's is 9.9 eV against a measured 8.9 (Afanas'ev and Stesmans, 2000), and MgO's barriers on GaN are 2.3 eV for holes and 0.1 for electrons, against a measured 1.2 and 2.8 (Supardan and colleagues, 2019)."], "against_photoemission": "This very pair wasn't compared. In the check's HfO₂ on 4H-SiC, the insulator's conduction edge over the channel's valence edge is 0.23 eV above one group's measured value, and the barrier for holes is 0.57 eV above one group's measured value. Nitrogen moves the valence edge, and this design may miss by another amount.", "quench_ps": 13.8, "partly_crystallised": false, "strongest_bragg_peak_of_the_cations": 0.301, "barriers_ev": {"electrons": 0.076, "holes": 1.437}, "r2scan_gap_at_one_k_point_ev": 2.54, "largest_force_left_ev_angstrom": 0.058, "structure_from_learned_potential": {"lattice_angstrom": [[9.228, 5.328, 0.0], [-9.228, 5.328, 0.0], [0.0, 0.0, 44.328]], "sites_fractional": [["Si", 0.0021, 0.5075, 0.6195], ["Si", 0.1744, 0.8442, 0.6186], ["Si", 0.004, 0.0066, 0.6183], ["Si", 0.1666, 0.3386, 0.618], ["Si", 0.3352, 0.6716, 0.6177], ["Si", 0.3385, 0.1748, 0.6185], ["Si", 0.5065, 0.5094, 0.6176], ["Si", 0.67, 0.8429, 0.6164], ["Si", 0.5045, 0.0073, 0.6176], ["Si", 0.6716, 0.342, 0.6195], ["Si", 0.8394, 0.677, 0.6188], ["Si", 0.8362, 0.173, 0.618], ["C", 0.1693, 0.6731, 0.6046], ["C", 0.3379, 0.0081, 0.6036], ["C", 0.1705, 0.1738, 0.6047], ["C", 0.3361, 0.5044, 0.6044], ["C", 0.5006, 0.838, 0.6038], ["C", 0.5046, 0.3412, 0.6047], ["C", 0.6715, 0.6743, 0.6037], ["C", 0.8379, 0.0075, 0.6037], ["C", 0.6703, 0.1742, 0.6044], ["C", 0.8369, 0.5077, 0.6046], ["C", 0.0054, 0.8403, 0.6041], ["C", 0.0025, 0.3407, 0.6041], ["Si", 0.1667, 0.6677, 0.5617], ["Si", 0.3337, 0.0012, 0.5613], ["Si", 0.1671, 0.1678, 0.5617], ["Si", 0.3336, 0.5005, 0.5614], ["Si", 0.4995, 0.8339, 0.5612], ["Si", 0.5009, 0.3346, 0.5617], ["Si", 0.6677, 0.6676, 0.5613], ["Si", 0.8343, 0.0013, 0.5613], ["Si", 0.6673, 0.1683, 0.5616], ["Si", 0.834, 0.5012, 0.5619], ["Si", 0.0009, 0.8342, 0.5616], ["Si", 0.0003, 0.3347, 0.5615], ["C", 0.1667, 0.5, 0.5473], ["C", 0.3333, 0.8333, 0.5473], ["C", 0.1667, 1.0, 0.5473], ["C", 0.3333, 0.3333, 0.5473], ["C", 0.5, 0.6667, 0.5473], ["C", 0.5, 0.1667, 0.5473], ["C", 0.6667, 0.5, 0.5473], ["C", 0.8333, 0.8333, 0.5473], ["C", 0.6667, 1.0, 0.5473], ["C", 0.8333, 0.3333, 0.5473], ["C", 0.0, 0.6667, 0.5473], ["C", 0.0, 0.1667, 0.5473], ["Si", 0.1667, 0.5, 0.5046], ["Si", 0.3333, 0.8333, 0.5046], ["Si", 0.1667, 1.0, 0.5046], ["Si", 0.3333, 0.3333, 0.5046], ["Si", 0.5, 0.6667, 0.5046], ["Si", 0.5, 0.1667, 0.5046], ["Si", 0.6667, 0.5, 0.5046], ["Si", 0.8333, 0.8333, 0.5046], ["Si", 0.6667, 1.0, 0.5046], ["Si", 0.8333, 0.3333, 0.5046], ["Si", 0.0, 0.6667, 0.5046], ["Si", 0.0, 0.1667, 0.5046], ["C", 0.1667, 0.6667, 0.4904], ["C", 0.3333, 0.0, 0.4904], ["C", 0.1667, 0.1667, 0.4904], ["C", 0.3333, 0.5, 0.4904], ["C", 0.5, 0.8333, 0.4904], ["C", 0.5, 0.3333, 0.4904], ["C", 0.6667, 0.6667, 0.4904], ["C", 0.8333, 0.0, 0.4904], ["C", 0.6667, 0.1667, 0.4904], ["C", 0.8333, 0.5, 0.4904], ["C", 0.0, 0.8333, 0.4904], ["C", 0.0, 0.3333, 0.4904], ["Si", 0.1667, 0.6667, 0.4478], ["Si", 0.3333, 0.0, 0.4478], ["Si", 0.1667, 0.1667, 0.4478], ["Si", 0.3333, 0.5, 0.4478], ["Si", 0.5, 0.8333, 0.4478], ["Si", 0.5, 0.3333, 0.4478], ["Si", 0.6667, 0.6667, 0.4478], ["Si", 0.8333, 0.0, 0.4478], ["Si", 0.6667, 0.1667, 0.4478], ["Si", 0.8333, 0.5, 0.4478], ["Si", 0.0, 0.8333, 0.4478], ["Si", 0.0, 0.3333, 0.4478], ["C", 1.0, 0.5, 0.4337], ["C", 0.1667, 0.8333, 0.4337], ["C", 0.0, 0.0, 0.4337], ["C", 0.1667, 0.3333, 0.4337], ["C", 0.3333, 0.6667, 0.4337], ["C", 0.3333, 0.1667, 0.4337], ["C", 0.5, 0.5, 0.4337], ["C", 0.6667, 0.8333, 0.4337], ["C", 0.5, 1.0, 0.4337], ["C", 0.6667, 0.3333, 0.4337], ["C", 0.8333, 0.6667, 0.4337], ["C", 0.8333, 0.1667, 0.4337], ["Si", 1.0, 0.5, 0.391], ["Si", 0.1667, 0.8333, 0.391], ["Si", 0.0, 0.0, 0.391], ["Si", 0.1667, 0.3333, 0.391], ["Si", 0.3333, 0.6667, 0.391], ["Si", 0.3333, 0.1667, 0.391], ["Si", 0.5, 0.5, 0.391], ["Si", 0.6667, 0.8333, 0.391], ["Si", 0.5, 1.0, 0.391], ["Si", 0.6667, 0.3333, 0.391], ["Si", 0.8333, 0.6667, 0.391], ["Si", 0.8333, 0.1667, 0.391], ["C", 0.1667, 0.6667, 0.3768], ["C", 0.3333, 0.0, 0.3768], ["C", 0.1667, 0.1667, 0.3768], ["C", 0.3333, 0.5, 0.3768], ["C", 0.5, 0.8333, 0.3768], ["C", 0.5, 0.3333, 0.3768], ["C", 0.6667, 0.6667, 0.3768], ["C", 0.8333, 0.0, 0.3768], ["C", 0.6667, 0.1667, 0.3768], ["C", 0.8333, 0.5, 0.3768], ["C", 0.0, 0.8333, 0.3768], ["C", 0.0, 0.3333, 0.3768], ["H", 0.1667, 0.6667, 0.3526], ["H", 0.3333, 0.0, 0.3526], ["H", 0.1667, 0.1667, 0.3526], ["H", 0.3333, 0.5, 0.3526], ["H", 0.5, 0.8333, 0.3526], ["H", 0.5, 0.3333, 0.3526], ["H", 0.6667, 0.6667, 0.3526], ["H", 0.8333, 0.0, 0.3526], ["H", 0.6667, 0.1667, 0.3526], ["H", 0.8333, 0.5, 0.3526], ["H", 0.0, 0.8333, 0.3526], ["H", 0.0, 0.3333, 0.3526], ["Si", 0.9925, 0.4952, 0.0024], ["Si", 0.168, 0.8378, 0.999], ["Si", 0.9907, 0.9926, 0.9978], ["Si", 0.1482, 0.3234, 0.9996], ["Si", 0.3286, 0.6632, 0.9978], ["Si", 0.3289, 0.1683, 0.0004], ["Si", 0.5013, 0.4943, 0.9998], ["Si", 0.6599, 0.8271, 0.0003], ["Si", 0.496, 0.9959, 0.9993], ["Si", 0.66, 0.3253, 0.0021], ["Si", 0.8273, 0.6587, 0.997], ["Si", 0.823, 0.1593, 0.0012], ["C", 0.1635, 0.6664, 0.0131], ["C", 0.3321, 0.0012, 0.0138], ["C", 0.1573, 0.1606, 0.0129], ["C", 0.327, 0.4925, 0.0116], ["C", 0.4949, 0.8293, 0.0137], ["C", 0.4953, 0.3295, 0.0154], ["C", 0.6646, 0.6633, 0.0136], ["C", 0.8279, 0.9941, 0.0138], ["C", 0.6591, 0.1594, 0.0152], ["C", 0.8266, 0.4969, 0.0146], ["C", 0.9953, 0.8284, 0.012], ["C", 0.9903, 0.3282, 0.0157], ["Si", 0.1667, 0.6673, 0.0563], ["Si", 0.3335, 0.0004, 0.0566], ["Si", 0.1646, 0.1653, 0.0563], ["Si", 0.3322, 0.4986, 0.0558], ["Si", 0.4992, 0.8328, 0.0565], ["Si", 0.499, 0.3328, 0.0574], ["Si", 0.6667, 0.6661, 0.0565], ["Si", 0.8327, 0.9988, 0.0566], ["Si", 0.6651, 0.165, 0.0573], ["Si", 0.8321, 0.5003, 0.057], ["Si", 0.9989, 0.8322, 0.0558], ["Si", 0.9986, 0.3324, 0.0575], ["C", 0.1667, 0.5, 0.0709], ["C", 0.3333, 0.8333, 0.0709], ["C", 0.1667, 1.0, 0.0709], ["C", 0.3333, 0.3333, 0.0709], ["C", 0.5, 0.6667, 0.0709], ["C", 0.5, 0.1667, 0.0709], ["C", 0.6667, 0.5, 0.0709], ["C", 0.8333, 0.8333, 0.0709], ["C", 0.6667, 1.0, 0.0709], ["C", 0.8333, 0.3333, 0.0709], ["C", 0.0, 0.6667, 0.0709], ["C", 0.0, 0.1667, 0.0709], ["Si", 0.1667, 0.5, 0.1136], ["Si", 0.3333, 0.8333, 0.1136], ["Si", 0.1667, 1.0, 0.1136], ["Si", 0.3333, 0.3333, 0.1136], ["Si", 0.5, 0.6667, 0.1136], ["Si", 0.5, 0.1667, 0.1136], ["Si", 0.6667, 0.5, 0.1136], ["Si", 0.8333, 0.8333, 0.1136], ["Si", 0.6667, 1.0, 0.1136], ["Si", 0.8333, 0.3333, 0.1136], ["Si", 0.0, 0.6667, 0.1136], ["Si", 0.0, 0.1667, 0.1136], ["C", 0.1667, 0.6667, 0.1278], ["C", 0.3333, 0.0, 0.1278], ["C", 0.1667, 0.1667, 0.1278], ["C", 0.3333, 0.5, 0.1278], ["C", 0.5, 0.8333, 0.1278], ["C", 0.5, 0.3333, 0.1278], ["C", 0.6667, 0.6667, 0.1278], ["C", 0.8333, 0.0, 0.1278], ["C", 0.6667, 0.1667, 0.1278], ["C", 0.8333, 0.5, 0.1278], ["C", 0.0, 0.8333, 0.1278], ["C", 0.0, 0.3333, 0.1278], ["Si", 0.1667, 0.6667, 0.1704], ["Si", 0.3333, 0.0, 0.1704], ["Si", 0.1667, 0.1667, 0.1704], ["Si", 0.3333, 0.5, 0.1704], ["Si", 0.5, 0.8333, 0.1704], ["Si", 0.5, 0.3333, 0.1704], ["Si", 0.6667, 0.6667, 0.1704], ["Si", 0.8333, 0.0, 0.1704], ["Si", 0.6667, 0.1667, 0.1704], ["Si", 0.8333, 0.5, 0.1704], ["Si", 0.0, 0.8333, 0.1704], ["Si", 0.0, 0.3333, 0.1704], ["C", 1.0, 0.5, 0.1845], ["C", 0.1667, 0.8333, 0.1845], ["C", 0.0, 0.0, 0.1845], ["C", 0.1667, 0.3333, 0.1845], ["C", 0.3333, 0.6667, 0.1845], ["C", 0.3333, 0.1667, 0.1845], ["C", 0.5, 0.5, 0.1845], ["C", 0.6667, 0.8333, 0.1845], ["C", 0.5, 1.0, 0.1845], ["C", 0.6667, 0.3333, 0.1845], ["C", 0.8333, 0.6667, 0.1845], ["C", 0.8333, 0.1667, 0.1845], ["Si", 1.0, 0.5, 0.2272], ["Si", 0.1667, 0.8333, 0.2272], ["Si", 0.0, 0.0, 0.2272], ["Si", 0.1667, 0.3333, 0.2272], ["Si", 0.3333, 0.6667, 0.2272], ["Si", 0.3333, 0.1667, 0.2272], ["Si", 0.5, 0.5, 0.2272], ["Si", 0.6667, 0.8333, 0.2272], ["Si", 0.5, 1.0, 0.2272], ["Si", 0.6667, 0.3333, 0.2272], ["Si", 0.8333, 0.6667, 0.2272], ["Si", 0.8333, 0.1667, 0.2272], ["C", 0.1667, 0.6667, 0.2414], ["C", 0.3333, 0.0, 0.2414], ["C", 0.1667, 0.1667, 0.2414], ["C", 0.3333, 0.5, 0.2414], ["C", 0.5, 0.8333, 0.2414], ["C", 0.5, 0.3333, 0.2414], ["C", 0.6667, 0.6667, 0.2414], ["C", 0.8333, 0.0, 0.2414], ["C", 0.6667, 0.1667, 0.2414], ["C", 0.8333, 0.5, 0.2414], ["C", 0.0, 0.8333, 0.2414], ["C", 0.0, 0.3333, 0.2414], ["H", 0.1667, 0.6667, 0.2656], ["H", 0.3333, 0.0, 0.2656], ["H", 0.1667, 0.1667, 0.2656], ["H", 0.3333, 0.5, 0.2656], ["H", 0.5, 0.8333, 0.2656], ["H", 0.5, 0.3333, 0.2656], ["H", 0.6667, 0.6667, 0.2656], ["H", 0.8333, 0.0, 0.2656], ["H", 0.6667, 0.1667, 0.2656], ["H", 0.8333, 0.5, 0.2656], ["H", 0.0, 0.8333, 0.2656], ["H", 0.0, 0.3333, 0.2656], ["O", 0.012, 0.0061, 0.6549], ["O", 0.3267, 0.5574, 0.8424], ["N", 0.7026, 0.1294, 0.8275], ["Hf", 0.6891, 0.7245, 0.6813], ["O", 0.904, 0.9885, 0.8226], ["O", 0.537, 0.3199, 0.8257], ["Hf", 0.3046, 0.9558, 0.7479], ["O", 0.6342, 0.5692, 0.7749], ["O", 0.3113, 0.0595, 0.7866], ["Hf", 0.3553, 0.0498, 0.9347], ["La", 0.5692, 0.681, 0.8656], ["Hf", 0.9742, 0.3233, 0.6842], ["O", 0.3326, 0.3735, 0.7175], ["O", 0.9793, 0.4839, 0.9657], ["Hf", 0.8937, 0.3181, 0.8088], ["O", 0.2106, 0.0029, 0.7123], ["O", 0.8882, 0.6167, 0.7741], ["O", 0.8105, 0.1544, 0.9647], ["O", 0.4991, 0.1409, 0.7227], ["Hf", 0.7222, 0.9644, 0.8047], ["O", 0.8787, 0.4868, 0.8299], ["O", 0.6699, 0.8506, 0.6529], ["O", 0.5494, 0.8128, 0.8244], ["O", 0.4981, 0.9673, 0.7694], ["N", 0.1013, 0.1868, 0.773], ["La", 0.6587, 0.1309, 0.8822], ["Hf", 0.9295, 0.6734, 0.8564], ["O", 0.5219, 0.2186, 0.9109], ["Hf", 0.2557, 0.9027, 0.8702], ["O", 0.0146, 0.3291, 0.845], ["N", 0.8535, 0.377, 0.7163], ["N", 0.7089, 0.852, 0.7622], ["O", 0.164, 0.3488, 0.6561], ["O", 0.5113, 0.5296, 0.6557], ["O", 0.7012, 0.5755, 0.7152], ["N", 0.507, 0.675, 0.7083], ["Hf", 0.1671, 0.4797, 0.8716], ["La", 0.058, 0.663, 0.9299], ["Hf", 0.3911, 0.055, 0.6823], ["Hf", 0.9149, 0.0505, 0.7453], ["N", 0.3341, 0.6672, 0.9595], ["N", 0.2203, 0.0241, 0.8981], ["N", 0.0016, 0.5119, 0.659], ["O", 0.9678, 0.9742, 0.9602], ["O", 0.3292, 0.1778, 0.9633], ["N", 0.014, 0.6892, 0.7087], ["O", 0.684, 0.8588, 0.9053], ["La", 0.3094, 0.6746, 0.8008], ["O", 0.12, 0.6698, 0.8735], ["O", 0.1711, 0.5093, 0.7078], ["Hf", 0.5276, 0.1386, 0.8071], ["O", 0.6511, 0.3127, 0.9658], ["O", 0.5212, 0.4856, 0.9632], ["O", 0.8233, 0.4139, 0.9133], ["Hf", 0.1654, 0.3729, 0.7509], ["O", 0.9957, 0.9117, 0.7631], ["Hf", 0.3374, 0.4961, 0.682], ["Hf", 0.5494, 0.8568, 0.7345], ["O", 0.2145, 0.3267, 0.887], ["O", 0.0842, 0.8523, 0.8385], ["O", 0.859, 0.8681, 0.7104], ["La", 0.3969, 0.2723, 0.8704], ["N", 0.8418, 0.69, 0.6581], ["O", 0.507, 0.0135, 0.6543], ["O", 0.8239, 0.1449, 0.7723], ["Hf", 0.6633, 0.4408, 0.9329], ["O", 0.3621, 0.856, 0.711], ["O", 0.4891, 0.9874, 0.9612], ["O", 0.1869, 0.8642, 0.9616], ["N", 0.0539, 0.4472, 0.7766], ["O", 0.1093, 0.3095, 0.963], ["Hf", 0.7006, 0.2073, 0.7409], ["O", 0.1079, 0.4744, 0.9151], ["N", 0.8184, 0.6485, 0.9567], ["O", 0.7093, 0.0368, 0.7192], ["Hf", 0.7092, 0.4816, 0.8044], ["N", 0.6947, 0.3029, 0.7808], ["Hf", 0.1109, 0.0464, 0.8009], ["Hf", 0.932, 0.3114, 0.9363], ["O", 0.8464, 0.1824, 0.6548], ["O", 0.1961, 0.1571, 0.8383], ["Hf", 0.1827, 0.6917, 0.6842], ["O", 0.1911, 0.754, 0.7625], ["Hf", 0.4878, 0.8127, 0.9328], ["La", 0.0146, 0.0958, 0.8721], ["O", 0.6804, 0.358, 0.6563], ["O", 0.4077, 0.9158, 0.9041], ["Hf", 0.8186, 0.82, 0.9349], ["O", 0.3259, 0.6585, 0.6555], ["N", 0.357, 0.5585, 0.7652], ["O", 0.4258, 0.051, 0.8482], ["O", 0.6554, 0.8199, 0.9624], ["Hf", 0.8233, 0.5127, 0.6849], ["Hf", 0.8142, 0.7328, 0.7509], ["Hf", 0.4942, 0.5293, 0.7412], ["O", 0.896, 0.7518, 0.896], ["Hf", 0.0072, 0.5697, 0.7484], ["O", 0.8766, 0.1752, 0.9007], ["Hf", 0.0355, 0.8798, 0.6847], ["La", 0.3205, 0.4494, 0.9353], ["N", 0.1907, 0.8587, 0.6579], ["O", 0.3505, 0.1783, 0.6554], ["O", 0.5547, 0.4878, 0.9004], ["O", 0.3954, 0.65, 0.901], ["O", 0.0198, 0.2204, 0.7171], ["O", 0.7454, 0.6371, 0.8371]]}, "structure_after_r2scan": {"lattice_angstrom": [[9.228, 5.328, 0.0], [-9.228, 5.328, 0.0], [0.0, 0.0, 44.328]], "sites_fractional": [["Si", 0.0024, 0.5045, 0.6198], ["Si", 0.1753, 0.8422, 0.6188], ["Si", 0.0043, 0.0044, 0.6184], ["Si", 0.167, 0.336, 0.6179], ["Si", 0.336, 0.6696, 0.6178], ["Si", 0.3388, 0.1725, 0.6186], ["Si", 0.5067, 0.5074, 0.6175], ["Si", 0.6705, 0.8413, 0.6168], ["Si", 0.5052, 0.0056, 0.6177], ["Si", 0.6714, 0.3395, 0.6194], ["Si", 0.8401, 0.6747, 0.619], ["Si", 0.8363, 0.1705, 0.618], ["C", 0.1698, 0.671, 0.6049], ["C", 0.3387, 0.0065, 0.6037], ["C", 0.1708, 0.1716, 0.6047], ["C", 0.3364, 0.5026, 0.6045], ["C", 0.5013, 0.8365, 0.6039], ["C", 0.5046, 0.3393, 0.6048], ["C", 0.6718, 0.6728, 0.6039], ["C", 0.8381, 0.0054, 0.6038], ["C", 0.6708, 0.1723, 0.6043], ["C", 0.8371, 0.5054, 0.6047], ["C", 0.0061, 0.8386, 0.6043], ["C", 0.0028, 0.3383, 0.6042], ["Si", 0.1667, 0.6673, 0.5618], ["Si", 0.3339, 0.0009, 0.5614], ["Si", 0.1672, 0.1673, 0.5617], ["Si", 0.3336, 0.5001, 0.5614], ["Si", 0.4996, 0.8336, 0.5613], ["Si", 0.5009, 0.3342, 0.5617], ["Si", 0.6678, 0.6674, 0.5614], ["Si", 0.8344, 0.001, 0.5614], ["Si", 0.6674, 0.1679, 0.5617], ["Si", 0.8341, 0.5009, 0.5619], ["Si", 0.001, 0.8338, 0.5617], ["Si", 0.0003, 0.3343, 0.5616], ["C", 0.1667, 0.5, 0.5473], ["C", 0.3333, 0.8333, 0.5473], ["C", 0.1667, 1.0, 0.5473], ["C", 0.3333, 0.3333, 0.5473], ["C", 0.5, 0.6667, 0.5473], ["C", 0.5, 0.1667, 0.5473], ["C", 0.6667, 0.5, 0.5473], ["C", 0.8333, 0.8333, 0.5473], ["C", 0.6667, 1.0, 0.5473], ["C", 0.8333, 0.3333, 0.5473], ["C", 0.0, 0.6667, 0.5473], ["C", 0.0, 0.1667, 0.5473], ["Si", 0.1667, 0.5, 0.5046], ["Si", 0.3333, 0.8333, 0.5046], ["Si", 0.1667, 1.0, 0.5046], ["Si", 0.3333, 0.3333, 0.5046], ["Si", 0.5, 0.6667, 0.5046], ["Si", 0.5, 0.1667, 0.5046], ["Si", 0.6667, 0.5, 0.5046], ["Si", 0.8333, 0.8333, 0.5046], ["Si", 0.6667, 1.0, 0.5046], ["Si", 0.8333, 0.3333, 0.5046], ["Si", 0.0, 0.6667, 0.5046], ["Si", 0.0, 0.1667, 0.5046], ["C", 0.1667, 0.6667, 0.4904], ["C", 0.3333, 0.0, 0.4904], ["C", 0.1667, 0.1667, 0.4904], ["C", 0.3333, 0.5, 0.4904], ["C", 0.5, 0.8333, 0.4904], ["C", 0.5, 0.3333, 0.4904], ["C", 0.6667, 0.6667, 0.4904], ["C", 0.8333, 0.0, 0.4904], ["C", 0.6667, 0.1667, 0.4904], ["C", 0.8333, 0.5, 0.4904], ["C", 0.0, 0.8333, 0.4904], ["C", 0.0, 0.3333, 0.4904], ["Si", 0.1667, 0.6667, 0.4478], ["Si", 0.3333, 0.0, 0.4478], ["Si", 0.1667, 0.1667, 0.4478], ["Si", 0.3333, 0.5, 0.4478], ["Si", 0.5, 0.8333, 0.4478], ["Si", 0.5, 0.3333, 0.4478], ["Si", 0.6667, 0.6667, 0.4478], ["Si", 0.8333, 0.0, 0.4478], ["Si", 0.6667, 0.1667, 0.4478], ["Si", 0.8333, 0.5, 0.4478], ["Si", 0.0, 0.8333, 0.4478], ["Si", 0.0, 0.3333, 0.4478], ["C", 1.0, 0.5, 0.4337], ["C", 0.1667, 0.8333, 0.4337], ["C", 0.0, 0.0, 0.4337], ["C", 0.1667, 0.3333, 0.4337], ["C", 0.3333, 0.6667, 0.4337], ["C", 0.3333, 0.1667, 0.4337], ["C", 0.5, 0.5, 0.4337], ["C", 0.6667, 0.8333, 0.4337], ["C", 0.5, 1.0, 0.4337], ["C", 0.6667, 0.3333, 0.4337], ["C", 0.8333, 0.6667, 0.4337], ["C", 0.8333, 0.1667, 0.4337], ["Si", 1.0, 0.5, 0.391], ["Si", 0.1667, 0.8333, 0.391], ["Si", 0.0, 0.0, 0.391], ["Si", 0.1667, 0.3333, 0.391], ["Si", 0.3333, 0.6667, 0.391], ["Si", 0.3333, 0.1667, 0.391], ["Si", 0.5, 0.5, 0.391], ["Si", 0.6667, 0.8333, 0.391], ["Si", 0.5, 1.0, 0.391], ["Si", 0.6667, 0.3333, 0.391], ["Si", 0.8333, 0.6667, 0.391], ["Si", 0.8333, 0.1667, 0.391], ["C", 0.1667, 0.6667, 0.3768], ["C", 0.3333, 0.0, 0.3768], ["C", 0.1667, 0.1667, 0.3768], ["C", 0.3333, 0.5, 0.3768], ["C", 0.5, 0.8333, 0.3768], ["C", 0.5, 0.3333, 0.3768], ["C", 0.6667, 0.6667, 0.3768], ["C", 0.8333, 0.0, 0.3768], ["C", 0.6667, 0.1667, 0.3768], ["C", 0.8333, 0.5, 0.3768], ["C", 0.0, 0.8333, 0.3768], ["C", 0.0, 0.3333, 0.3768], ["H", 0.1667, 0.6667, 0.3526], ["H", 0.3333, 0.0, 0.3526], ["H", 0.1667, 0.1667, 0.3526], ["H", 0.3333, 0.5, 0.3526], ["H", 0.5, 0.8333, 0.3526], ["H", 0.5, 0.3333, 0.3526], ["H", 0.6667, 0.6667, 0.3526], ["H", 0.8333, 0.0, 0.3526], ["H", 0.6667, 0.1667, 0.3526], ["H", 0.8333, 0.5, 0.3526], ["H", 0.0, 0.8333, 0.3526], ["H", 0.0, 0.3333, 0.3526], ["Si", 0.9929, 0.4933, 0.0021], ["Si", 0.168, 0.8353, 0.999], ["Si", 0.9919, 0.9913, 0.9983], ["Si", 0.1499, 0.322, 0.9999], ["Si", 0.3304, 0.662, 0.9976], ["Si", 0.3295, 0.1662, 0.0004], ["Si", 0.5023, 0.4927, 0.0001], ["Si", 0.6615, 0.8263, 0.0005], ["Si", 0.4969, 0.9946, 0.9993], ["Si", 0.6605, 0.3239, 0.0022], ["Si", 0.8282, 0.6569, 0.9974], ["Si", 0.8241, 0.1584, 0.0016], ["C", 0.1641, 0.6644, 0.0129], ["C", 0.3325, 0.9993, 0.0137], ["C", 0.1585, 0.1595, 0.0131], ["C", 0.3282, 0.4914, 0.0116], ["C", 0.4963, 0.8284, 0.0137], ["C", 0.4958, 0.3278, 0.0155], ["C", 0.6652, 0.6622, 0.0138], ["C", 0.8289, 0.9933, 0.014], ["C", 0.6599, 0.1583, 0.0153], ["C", 0.8275, 0.4948, 0.0147], ["C", 0.9963, 0.8271, 0.0123], ["C", 0.9917, 0.3271, 0.0157], ["Si", 0.1667, 0.6669, 0.0562], ["Si", 0.3336, 0.0001, 0.0565], ["Si", 0.1648, 0.165, 0.0563], ["Si", 0.3324, 0.4983, 0.0557], ["Si", 0.4994, 0.8327, 0.0564], ["Si", 0.499, 0.3323, 0.0573], ["Si", 0.6669, 0.6659, 0.0565], ["Si", 0.8328, 0.9986, 0.0567], ["Si", 0.665, 0.1647, 0.0573], ["Si", 0.8322, 0.4999, 0.057], ["Si", 0.999, 0.8318, 0.0558], ["Si", 0.9986, 0.3322, 0.0575], ["C", 0.1667, 0.5, 0.0709], ["C", 0.3333, 0.8333, 0.0709], ["C", 0.1667, 1.0, 0.0709], ["C", 0.3333, 0.3333, 0.0709], ["C", 0.5, 0.6667, 0.0709], ["C", 0.5, 0.1667, 0.0709], ["C", 0.6667, 0.5, 0.0709], ["C", 0.8333, 0.8333, 0.0709], ["C", 0.6667, 1.0, 0.0709], ["C", 0.8333, 0.3333, 0.0709], ["C", 0.0, 0.6667, 0.0709], ["C", 0.0, 0.1667, 0.0709], ["Si", 0.1667, 0.5, 0.1136], ["Si", 0.3333, 0.8333, 0.1136], ["Si", 0.1667, 1.0, 0.1136], ["Si", 0.3333, 0.3333, 0.1136], ["Si", 0.5, 0.6667, 0.1136], ["Si", 0.5, 0.1667, 0.1136], ["Si", 0.6667, 0.5, 0.1136], ["Si", 0.8333, 0.8333, 0.1136], ["Si", 0.6667, 1.0, 0.1136], ["Si", 0.8333, 0.3333, 0.1136], ["Si", 0.0, 0.6667, 0.1136], ["Si", 0.0, 0.1667, 0.1136], ["C", 0.1667, 0.6667, 0.1278], ["C", 0.3333, 0.0, 0.1278], ["C", 0.1667, 0.1667, 0.1278], ["C", 0.3333, 0.5, 0.1278], ["C", 0.5, 0.8333, 0.1278], ["C", 0.5, 0.3333, 0.1278], ["C", 0.6667, 0.6667, 0.1278], ["C", 0.8333, 0.0, 0.1278], ["C", 0.6667, 0.1667, 0.1278], ["C", 0.8333, 0.5, 0.1278], ["C", 0.0, 0.8333, 0.1278], ["C", 0.0, 0.3333, 0.1278], ["Si", 0.1667, 0.6667, 0.1704], ["Si", 0.3333, 0.0, 0.1704], ["Si", 0.1667, 0.1667, 0.1704], ["Si", 0.3333, 0.5, 0.1704], ["Si", 0.5, 0.8333, 0.1704], ["Si", 0.5, 0.3333, 0.1704], ["Si", 0.6667, 0.6667, 0.1704], ["Si", 0.8333, 0.0, 0.1704], ["Si", 0.6667, 0.1667, 0.1704], ["Si", 0.8333, 0.5, 0.1704], ["Si", 0.0, 0.8333, 0.1704], ["Si", 0.0, 0.3333, 0.1704], ["C", 1.0, 0.5, 0.1845], ["C", 0.1667, 0.8333, 0.1845], ["C", 0.0, 0.0, 0.1845], ["C", 0.1667, 0.3333, 0.1845], ["C", 0.3333, 0.6667, 0.1845], ["C", 0.3333, 0.1667, 0.1845], ["C", 0.5, 0.5, 0.1845], ["C", 0.6667, 0.8333, 0.1845], ["C", 0.5, 1.0, 0.1845], ["C", 0.6667, 0.3333, 0.1845], ["C", 0.8333, 0.6667, 0.1845], ["C", 0.8333, 0.1667, 0.1845], ["Si", 1.0, 0.5, 0.2272], ["Si", 0.1667, 0.8333, 0.2272], ["Si", 0.0, 0.0, 0.2272], ["Si", 0.1667, 0.3333, 0.2272], ["Si", 0.3333, 0.6667, 0.2272], ["Si", 0.3333, 0.1667, 0.2272], ["Si", 0.5, 0.5, 0.2272], ["Si", 0.6667, 0.8333, 0.2272], ["Si", 0.5, 1.0, 0.2272], ["Si", 0.6667, 0.3333, 0.2272], ["Si", 0.8333, 0.6667, 0.2272], ["Si", 0.8333, 0.1667, 0.2272], ["C", 0.1667, 0.6667, 0.2414], ["C", 0.3333, 0.0, 0.2414], ["C", 0.1667, 0.1667, 0.2414], ["C", 0.3333, 0.5, 0.2414], ["C", 0.5, 0.8333, 0.2414], ["C", 0.5, 0.3333, 0.2414], ["C", 0.6667, 0.6667, 0.2414], ["C", 0.8333, 0.0, 0.2414], ["C", 0.6667, 0.1667, 0.2414], ["C", 0.8333, 0.5, 0.2414], ["C", 0.0, 0.8333, 0.2414], ["C", 0.0, 0.3333, 0.2414], ["H", 0.1667, 0.6667, 0.2656], ["H", 0.3333, 0.0, 0.2656], ["H", 0.1667, 0.1667, 0.2656], ["H", 0.3333, 0.5, 0.2656], ["H", 0.5, 0.8333, 0.2656], ["H", 0.5, 0.3333, 0.2656], ["H", 0.6667, 0.6667, 0.2656], ["H", 0.8333, 0.0, 0.2656], ["H", 0.6667, 0.1667, 0.2656], ["H", 0.8333, 0.5, 0.2656], ["H", 0.0, 0.8333, 0.2656], ["H", 0.0, 0.3333, 0.2656], ["O", 0.0123, 0.0029, 0.655], ["O", 0.3372, 0.5383, 0.8434], ["N", 0.7059, 0.1217, 0.8278], ["Hf", 0.6888, 0.718, 0.6807], ["O", 0.9014, 0.9768, 0.8228], ["O", 0.5434, 0.3134, 0.8258], ["Hf", 0.3063, 0.9461, 0.7478], ["O", 0.641, 0.5583, 0.7739], ["O", 0.3129, 0.0496, 0.7868], ["Hf", 0.3544, 0.0452, 0.9345], ["La", 0.5775, 0.676, 0.8659], ["Hf", 0.976, 0.315, 0.684], ["O", 0.3346, 0.3646, 0.7163], ["O", 0.9801, 0.4807, 0.9654], ["Hf", 0.8984, 0.3099, 0.8086], ["O", 0.2121, 0.9964, 0.7126], ["O", 0.8948, 0.6056, 0.7734], ["O", 0.8124, 0.1536, 0.9651], ["O", 0.5028, 0.136, 0.7228], ["Hf", 0.722, 0.9549, 0.8043], ["O", 0.8834, 0.4783, 0.8298], ["O", 0.6703, 0.8467, 0.6534], ["O", 0.5498, 0.8034, 0.8242], ["O", 0.5037, 0.9618, 0.769], ["N", 0.0992, 0.1727, 0.7729], ["La", 0.6694, 0.1495, 0.8817], ["Hf", 0.9355, 0.6676, 0.8559], ["O", 0.5188, 0.2184, 0.9113], ["Hf", 0.2618, 0.898, 0.8698], ["O", 0.0199, 0.3267, 0.8453], ["N", 0.8575, 0.3709, 0.7162], ["N", 0.7108, 0.8413, 0.7618], ["O", 0.1645, 0.344, 0.656], ["O", 0.5119, 0.5265, 0.6556], ["O", 0.7018, 0.5655, 0.7143], ["N", 0.508, 0.6652, 0.709], ["Hf", 0.175, 0.4754, 0.872], ["La", 0.0602, 0.6593, 0.9294], ["Hf", 0.3929, 0.0527, 0.6823], ["Hf", 0.9171, 0.0397, 0.7451], ["N", 0.3388, 0.6665, 0.9593], ["N", 0.2169, 0.0118, 0.898], ["N", 0.0031, 0.5064, 0.6593], ["O", 0.969, 0.9705, 0.9608], ["O", 0.3289, 0.1736, 0.9633], ["N", 0.0162, 0.6851, 0.7092], ["O", 0.6883, 0.8485, 0.9054], ["La", 0.3133, 0.6538, 0.8011], ["O", 0.1278, 0.6637, 0.8725], ["O", 0.173, 0.5042, 0.7081], ["Hf", 0.5296, 0.1307, 0.8068], ["O", 0.6513, 0.3106, 0.966], ["O", 0.5225, 0.4828, 0.9634], ["O", 0.8191, 0.401, 0.9132], ["Hf", 0.1677, 0.3586, 0.7506], ["O", 0.9965, 0.899, 0.7639], ["Hf", 0.3377, 0.4912, 0.6819], ["Hf", 0.5534, 0.8519, 0.7342], ["O", 0.2114, 0.316, 0.8885], ["O", 0.0888, 0.8478, 0.8379], ["O", 0.8609, 0.8595, 0.7103], ["La", 0.3956, 0.2691, 0.8692], ["N", 0.8442, 0.6856, 0.6583], ["O", 0.5076, 0.011, 0.6544], ["O", 0.8257, 0.1354, 0.7721], ["Hf", 0.662, 0.4363, 0.933], ["O", 0.3645, 0.8503, 0.7109], ["O", 0.4901, 0.9847, 0.9612], ["O", 0.1865, 0.8578, 0.9615], ["N", 0.0591, 0.4367, 0.7764], ["O", 0.1124, 0.3075, 0.9632], ["Hf", 0.7042, 0.2005, 0.7406], ["O", 0.1097, 0.4697, 0.9151], ["N", 0.8204, 0.6451, 0.9572], ["O", 0.7129, 0.0296, 0.7189], ["Hf", 0.715, 0.4744, 0.8041], ["N", 0.6984, 0.2935, 0.781], ["Hf", 0.1124, 0.0336, 0.8012], ["Hf", 0.9358, 0.3066, 0.9365], ["O", 0.8453, 0.1777, 0.6547], ["O", 0.1943, 0.1512, 0.8379], ["Hf", 0.1834, 0.687, 0.684], ["O", 0.2013, 0.7441, 0.7628], ["Hf", 0.4921, 0.8118, 0.9324], ["La", 0.0127, 0.0885, 0.872], ["O", 0.6791, 0.353, 0.6564], ["O", 0.4109, 0.9145, 0.9043], ["Hf", 0.8219, 0.8162, 0.9355], ["O", 0.3274, 0.6551, 0.6556], ["N", 0.3585, 0.5306, 0.767], ["O", 0.4303, 0.0505, 0.8485], ["O", 0.6598, 0.8187, 0.9626], ["Hf", 0.8243, 0.5058, 0.6845], ["Hf", 0.8195, 0.7206, 0.7502], ["Hf", 0.4971, 0.5152, 0.7404], ["O", 0.8993, 0.7399, 0.896], ["Hf", 0.0169, 0.562, 0.7479], ["O", 0.8757, 0.1671, 0.9013], ["Hf", 0.0377, 0.8775, 0.6845], ["La", 0.3234, 0.4482, 0.9354], ["N", 0.1925, 0.8549, 0.6582], ["O", 0.3497, 0.1743, 0.6556], ["O", 0.5526, 0.4833, 0.9004], ["O", 0.3968, 0.6475, 0.9007], ["O", 0.0204, 0.2098, 0.7168], ["O", 0.7507, 0.6296, 0.8369]]}, "definitions": "The barrier for holes is the channel's valence edge less the insulator's, and that for electrons is the insulator's conduction edge less the channel's. By our own rule, the glass's valence edge passes over one filled level for every 20 anions, which in oxides usually puts it 0.2 to 0.7 eV under the highest, and with nitrogen can put it further. Its conduction edge passes over up to as many empty levels that are spread over fewer than ten atoms.", "run_times": ["r²SCAN and HSE06 on the channel's crystal (8 atoms): 8 s on 16 vCPUs (Intel Xeon).", "melt, quench and vibrations of the glass with PET-MAD, 6 runs (98 atoms): 1,783 to 2,175 s each on 4 vCPUs (AMD EPYC).", "r²SCAN relaxation of the glass in the DFT code, 6 runs (98 atoms): 280 to 659 s each on 16 vCPUs (AMD EPYC, Intel Xeon).", "levels of the glass in the DFT code, once with HSE06 and twice with dielectric-dependent PBE0, 6 runs (98 atoms): 668 to 1,405 s each on 16 vCPUs (AMD EPYC, Intel Xeon).", "melt and quench of the insulator on the channel with PET-MAD, 10 runs (274 atoms): 1,277 to 2,899 s each on 16 vCPUs (AMD EPYC).", "r²SCAN relaxation of the stack in the DFT code, 10 runs (370 atoms): 274 to 670 s each on 16 vCPUs (AMD EPYC, Intel Xeon)."]}